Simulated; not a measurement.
{"formula": "C16H21N3", "space_group": "Cc", "property": "orbital make-up of the electronic states", "method": {"name": "r²SCAN+rVV10, with Löwdin's projections of the states", "program": "our DFT code", "known_error": "In our tests on 61 crystals, our DFT code and VASP agreed within 0.05 eV on a centre and 1 point on a share nine times in ten, but another choice of orbitals often changes a share by 10 to 60% of itself, and typically moves a centre by 0.1 eV, or by 0.3 for an early metal's d and 0.7 for a metal's p."}, "notes": ["Our DFT code projects the states on free atoms' orbitals, made orthogonal by Löwdin's method, and our own script averages over energy, so counts and shares are approximate.", "A shell's centre is the mean energy of the middle 80% of its filled states, over all its element's atoms, and its marks are the means around their 10% and 90% points. Its count includes its share of the bonds, so a formally empty shell has one too.", "What a shell has below the lowest energy that is counted, as in the 2s bands of N, O and F, is left out, so its count can be short.", "Energies are from the valence-band top, and states are counted down to −12 eV. A shell may have gaps between its marks, so its centre is a mean and needn't be a level. Weight in a distant band can pull a mark far out, and the centre too.", "The shares of the highest filled and the lowest empty state are means over any states that are degenerate with them. Those within 0.3 eV can differ, since a flatter band nearby can outweigh that state.", "The rest of the states lies in shells that aren't named, such as most elements' outer s, or in no orbital, as between the atoms.", "The remaining notes are on the crystal's structure and ground state.", "In a crystal of molecules, the gap in r²SCAN+rVV10 was typically 35 to 45% narrower than by G₀W₀ in our tests."], "values": {"filled_shells": {"C 2p": {"electrons_per_atom": 2.8, "centre_eV": -5.0, "lower_mark_eV": -8.9, "upper_mark_eV": -1.7}, "H 1s": {"electrons_per_atom": 0.7, "centre_eV": -5.3, "lower_mark_eV": -9.0, "upper_mark_eV": -2.9}, "N 2p": {"electrons_per_atom": 3.5, "centre_eV": -3.72, "lower_mark_eV": -9.2, "upper_mark_eV": -0.4}}, "shares_within_0.3_eV_of_the_valence_band_top_percent": {"N 2p": 63, "C 2p": 18, "H 1s": 12, "the rest": 8}, "shares_within_0.3_eV_of_the_conduction_band_bottom_percent": {"C 2p": 67, "N 2p": 23, "H 1s": 3, "the rest": 6}, "shares_of_the_highest_filled_state_percent": {"N 2p": 61, "C 2p": 19, "H 1s": 12, "the rest": 8}, "shares_of_the_lowest_empty_state_percent": {"C 2p": 65, "N 2p": 23, "H 1s": 5, "the rest": 7}}, "structure": {"cell": {"a": 6.048, "b": 17.366, "c": 13.367, "beta": 99.56}, "sites": [["C", "4a", 0, 0.0341, 0], ["C", "4a", 0.0379, 0.3544, 0.3594], ["C", "4a", 0.0412, 0.0716, 0.6162], ["C", "4a", 0.0519, 0.2097, 0.1537], ["C", "4a", 0.1079, 0.3969, 0.2823], ["C", "4a", 0.1049, 0.0935, 0.4391], ["C", "4a", 0.1035, 0.099, 0.067], ["C", "4a", 0.2241, 0.1682, 0.4767], ["C", "4a", 0.2276, 0.1004, 0.6971], ["C", "4a", 0.2352, 0.0574, 0.3623], ["C", "4a", 0.2804, 0.2238, 0.1773], ["C", "4a", 0.3125, 0.165, 0.8486], ["C", "4a", 0.3358, 0.1082, 0.0876], ["C", "4a", 0.3647, 0.3882, 0.8871], ["C", "4a", 0.4254, 0.1716, 0.1429], ["C", "4a", 0.4513, 0.0804, 0.6998], ["H", "4a", 0.0172, 0.0491, 0.9223], ["H", "4a", 0.1055, 0.3205, 0.6578], ["H", "4a", 0.1542, 0.3368, 0.4262], ["H", "4a", 0.1362, 0.2002, 0.5285], ["H", "4a", 0.1495, 0.0078, 0.3237], ["H", "4a", 0.2334, 0.2052, 0.4115], ["H", "4a", 0.2569, 0.0994, 0.304], ["H", "4a", 0.2839, 0.4105, 0.2858], ["H", "4a", 0.2505, 0.1997, 0.9058], ["H", "4a", 0.2653, 0.3629, 0.9401], ["H", "4a", 0.278, 0.4398, 0.854], ["H", "4a", 0.3449, 0.2739, 0.2209], ["H", "4a", 0.3189, 0.4672, 0.5026], ["H", "4a", 0.3947, 0.1568, 0.5151], ["H", "4a", 0.3679, 0.3469, 0.8258], ["H", "4a", 0.4008, 0.0387, 0.3999], ["H", "4a", 0.4425, 0.0668, 0.0582], ["H", "4a", 0.4157, 0.3823, 0.0993], ["H", "4a", 0.4335, 0.2508, 0.6794], ["H", "4a", 0.4566, 0.474, 0.1524], ["H", "4a", 0.4979, 0.0473, 0.6379], ["N", "4a", 0.111, 0.0393, 0.526], ["N", "4a", 0.1598, 0.1429, 0.77], ["N", "4a", 0.4629, 0.351, 0.5998]], "relaxed_in": "r²SCAN+rVV10", "starting_structure": "a measured one from the Crystallography Open Database"}, "ground_state": {"method": "r²SCAN+rVV10", "program": "our DFT code", "energy_above_hull_meV_per_atom": 152, "magnetic_order": "none"}, "notes_on_the_results": {"notes": ["The remaining notes are on the crystal's structure and ground state.", "Its volume ends 7% smaller than in the measured structure from which it began. The calculation leaves out thermal and zero-point expansion."]}, "run_times": {"this_property": ["Our DFT code, r²SCAN+rVV10 single point with density of states (80 atoms, 75 k-points, 500-point k-mesh for the density of states): 8.9 min on 16 vCPUs (Intel Xeon)."]}}